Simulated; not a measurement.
{"formula": "Fe3Pd", "space_group": "P4/mmm", "property": "magnetic ground state among collinear orders", "method": {"name": "r²SCAN", "program": "dft", "known_error": "On metals of V to Ni other than oxides and halides in our tests, it told rightly whether a magnet has a net moment or is an antiferromagnet in 82 of 96, made strong magnets' net moments 14% too large on average, and gave moments to 13 of 22 that have no magnetic order. Its competing phases and elements may have used any of our builds. Put on one zero, their energies agreed within 0.13 meV per atom in nine of ten, but about one magnetic run in fifty ended in another state."}, "notes": ["The moments are spins alone, and a site's is that within a sphere whose radius is about 0.4 of its atom's shortest bond.", "A label such as Fe1 counts that element's sites, in the structure's order.", "Moments that are too large can reverse the polarisation's sign, as they do in iron.", "r²SCAN puts the magnetic metals Cr, Fe and Co too low in energy beside many of their compounds, so one that has been made can seem unstable, most of all where that element is among its competing phases.", "In our tests r²SCAN made most magnetic metals' net moments too large, a few by over half. A weak moment can be several times too large, and even a large one may not be real."], "caution": "Some of these results are doubtful; see the notes after them.", "values": {"magnetic_order": "ferromagnetic", "kind_of_order_is_decided_in_this_method": true, "net_moment_μB_per_formula_unit": 9.12, "magnetisation_T": 2.07, "site_moments_μB": {"Fe1": 2.71, "Fe2": 3.16, "Pd": 0.41}, "spin_polarisation_at_fermi_level_percent": -64, "list_of_orders": [{"order": "parallel spins", "energy_meV_per_magnetic_atom": 0}, {"order": "spins opposed in none of the Fe1–Fe2 pairs at 2.48 Å, none of the Fe2–Fe2 pairs at 2.75 Å and all at 3.26 Å", "energy_meV_per_magnetic_atom": 6.2}, {"order": "spins opposed in 1/4 of the Fe1–Fe2 pairs at 2.48 Å, none of the Fe2–Fe2 pairs at 2.75 Å and none at 3.26 Å", "energy_meV_per_magnetic_atom": 135}, {"order": "spins opposed in all of the Fe1–Fe2 pairs at 2.48 Å, none of the Fe2–Fe2 pairs at 2.75 Å and all at 3.26 Å", "energy_meV_per_magnetic_atom": 546}]}, "structure": {"cell": {"a": 2.921, "c": 6.006}, "sites": [["Fe", "1a", 0, 0, 0], ["Fe", "2h", 0.5, 0.5, 0.2288], ["Pd", "1b", 0, 0, 0.5]], "relaxed_in": "r²SCAN", "starting_structure": "a calculated one from the Alexandria database"}, "ground_state": {"method": "r²SCAN", "program": "dft", "energy_above_hull_meV_per_atom": 22}, "notes_on_the_results": {"notes": ["By their coarse meshes of k-points, the list's energies can be several meV off.", "The polarisation is averaged over about 0.1 eV, and is negative since it favours the minority spin.", "In a separate calculation of its elastic constants at 0 K, a strain lowered the structure's energy, so it came out mechanically unstable. These values are for it undistorted.", "The crystal's relaxation moved far from the starting structure.", "The crystal's relaxation began in space group Cmmm with 4 atoms in the primitive cell, and ended within 0.03 Å of the higher symmetry of space group P4/mmm.", "The crystal lies 22 meV per atom above another structure of this formula, one from our own calculations in space group P4/nmm.", "This is the lowest state found from 21 collinear starts. The list's distances and energies, per Fe, are from rougher runs with fewer k-points, on the structure relaxed from parallel spins. With the two compared states relaxed and with the full k-points, the best other state lies 5.9 meV per Fe higher. The list leaves out further states, from +223 up."]}}